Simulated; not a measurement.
{"formula": "ZnV2O6", "space_group": "C2/m", "property": "point defect", "of": {"defect": "interstitial O"}, "method": {"name": "HSE06 supercell at one k-point, with the atoms held where r²SCAN left them after a search in PBEsol, and corrected for its size", "program": "VASP 6.6.1, with our DFT code for the band gap and the permittivities, and pydefect 0.10.1 for the correction", "known_error": "This sort of defect wasn't checked systematically, but donors' levels deeper than 0.1 eV were 0.3 eV from measured ones on average, and anion vacancies' 0.5 eV."}, "notes": ["Charges from +4 to −2 were calculated, in a supercell of 72 atoms whose images lie 9.6 Å apart. There, at one mean-value k-point, away from Γ, VASP relaxed 23 defect structures with PBEsol, and then, with r²SCAN, the best at each charge that the defect held. A relaxation stops, often at its first step in the second functional, once it is predicted to gain under 4 meV more in the first or 8 meV in the second, and that gain is counted. One that runs out of steps may have up to 50 meV left. The size correction (after Kumagai and Oba) uses a static permittivity of 10 to 27 by axis.", "Each charge's spin was chosen in PBEsol, at a k-point that splits degenerate levels, so a higher one may be the true one. Only its likeliest places were calculated, so a lower one may have been missed. Only the nearest neighbours are listed, so longer bonds may be left out.", "In such a compound of V, HSE06's gap may be too wide as well as too narrow, and the levels' depths err with it.", "The remaining notes are on the crystal's structure and ground state.", "A measured crystal that otherwise matches it is reported with a distortion to a lower symmetry, which the calculated one lacks.", "In our tests on thirteen oxides of pentavalent V, the gap in r²SCAN was from 13% narrower than the measured one to 30% wider, and more often wider."], "caution": "Some of these results are doubtful; see the notes after them.", "structure": {"cell": {"a": 9.265, "b": 3.477, "c": 6.633, "beta": 110.34}, "sites": [["Zn", "2a", 0, 0, 0], ["V", "4i", 0.1958, 0, 0.6607], ["O", "4i", 0.0379, 0, 0.7276], ["O", "4i", 0.3059, 0, 0.4325], ["O", "4i", 0.3458, 0, 0.8888]], "relaxed_in": "r²SCAN", "starting_structure": "a measured one from the Crystallography Open Database"}, "values": {"host_band_gap_eV": 3.82, "stable_charges": null, "transition_levels": [{"charges": "+3/+1", "above_valence_band_eV": null, "below_conduction_band_eV": null}, {"charges": "+1/0", "above_valence_band_eV": 1.39, "below_conduction_band_eV": 2.43}, {"charges": "0/-2", "above_valence_band_eV": 2.9, "below_conduction_band_eV": 0.92}]}, "ground_state": {"method": "r²SCAN", "program": "our DFT code", "energy_above_hull_meV_per_atom": 4, "magnetic_order": "none"}, "notes_on_the_results": {"notes": ["VASP then ran HSE06 on eight of the defect's structures and on the perfect cell, with the atoms held. Those are the states that were stable in r²SCAN or might become so, and the hybrid hasn't tested any other charge. The valence-band top is the perfect cell's highest level, moved by r²SCAN's step from its k-point to the true top, and the gap of 3.8 eV is HSE06's by our DFT code.", "The study in r²SCAN has these doubts. The closed shell at a charge of +2 came out unstable beside a stable open one, from whose structure it wasn't started. So a lower form or spin of it may have been missed, and its energy and levels aren't settled. The hybrid ran only on its structures, so a level beside a charge of +2 isn't settled here either.", "As the Fermi level rises through the gap, the defect's charge seems to go from +3 to +1, then 0, then −2. (+3/+1) isn't settled, and came out 1.06 eV above the valence-band top and 2.76 eV below the conduction-band bottom. It takes more than one electron at once (negative U), and there the charge +2 lies 0.63 eV higher. (+1/0) lies 1.39 eV above the valence-band top and 2.43 eV below the conduction-band bottom. (0/−2) lies 2.90 eV above the valence-band top and 0.92 eV below the conduction-band bottom. It takes more than one electron at once (negative U), and there the charge −1 lies 0.75 eV higher.", "Counting from the valence-band top, the study from r²SCAN's energies, in the same gap, has (+4/+3) at 0.14 eV; (+3/+1) at 0.92 eV; (+1/0) at 1.37 eV; (0/−2) at 2.67 eV. Not all of that study's levels are settled.", "At a charge of −2, it has 2 V at 1.88 Å, 1 Zn at 1.95 Å and 2 O at 2.19 to 2.28 Å. At a charge of 0, it has 1 O at 1.45 Å, and one O atom has moved 0.8 Å away from it. At a charge of +1, with one unpaired electron and 83% of the atoms' spin on two O, it has 1 O at 1.30 Å. At a charge of +3, with one unpaired electron and 83% of the atoms' spin on two O, it has 2 O at 1.33 to 1.38 Å, and one O atom has moved 0.9 Å towards it.", "At a charge of +4, HSE06 leaves a force of 1.9 eV/Å, net of any in the perfect cell, on an atom of a localised state that misses being stable by 0.20 eV, so that state might gain up to some tenths of an eV by relaxing.", "The remaining notes are on the crystal's structure and ground state.", "The crystal's relaxation began in space group C2 with 9 atoms in the primitive cell, and ended within 0.03 Å of the higher symmetry of space group C2/m."]}, "run_times": {"this_property": ["Our DFT code, r²SCAN single point (9 atoms, 108 k-points): 6 s on 4 vCPUs (AMD EPYC).", "Our DFT code, HSE06 single point with band energies (9 atoms, 108 k-points, bands at 5 k-points): 45 s on 16 vCPUs (AMD EPYC).", "Our DFT code, r²SCAN single point with band energies (9 atoms, 240 k-points, bands at 4 k-points): 20 s on 4 vCPUs (Intel Xeon).", "Our DFT code, r²SCAN DFPT Γ-point phonons, permittivity and Born charges with their ground state (9 atoms, 144 k-points, further k-points of its own for the field's response): 17 s on 16 vCPUs (AMD EPYC).", "pydefect, finite-size charge corrections, 40 runs: 2 to 4 s each on 4 vCPUs, summing to 97 s.", "Its runs, timed or not, include those on the perfect crystal, and the semilocal search for the defect's structures."]}}